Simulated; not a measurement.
{"formula": "EuBi2O4Br", "space_group": "P4/mmm", "property": "effective masses", "method": {"name": "r²SCAN without spin–orbit coupling or phonons, as the bare bands' conductivity masses, averaged over each edge's carriers at 300 K", "program": "The DFT code and BoltzTraP2 26.3.1", "known_error": "We have no test on magnets or on bands as narrow as its electrons' and holes', whose masses depend strongly on the functional, and whose real carriers often hop as small polarons."}, "notes": ["A carrier's mass is the harmonic mean over directions.", "The distance to the next band is the least at one k-point, among the states within 0.1 eV of the edge.", "The masses are averaged over magnetic domains.", "Spin–orbit coupling on its heavy atoms can change the masses markedly.", "The moments are held in their order, which a real crystal may have lost at 300 K. Another order, even of nearly the same energy, can halve or double a heavy mass.", "The remaining notes are on the crystal's structure and ground state.", "r²SCAN puts Eu's filled 4f levels too high, which narrows the gap of a compound of divalent Eu or closes it, and its volume can be 5% too small. It also binds trivalent Eu too weakly, by about 0.6 eV for each Eu atom beyond its usual error, in our test against measurement.", "The ground state's two gaps alone don't show whether spin–orbit coupling has inverted the bands.", "Beside the open 4f shell of trivalent Ce, Eu or Yb, the gap in r²SCAN usually opens at the 4f levels, and was 4 to 8 times too narrow in our tests on five oxides.", "r²SCAN can choose the wrong magnetic order, or give one to a crystal that really has none."], "caution": "Some of these results are doubtful; see the notes after them.", "values": {"electron_mass_mₑ": 20, "electron_masses_by_direction_mₑ": {"in the ab plane": 17, "along c": 32}, "electron_density_of_states_mass_mₑ": 11, "effective_density_of_conduction_states_at_300_K_per_cm3": 8.8e+20, "distance_to_the_next_conduction_band_of_its_spin_eV": 0.85, "hole_mass_mₑ": 5.6, "hole_masses_by_direction_mₑ": {"in the ab plane": 4.4, "along c": 12}, "hole_density_of_states_mass_mₑ": 5.7, "effective_density_of_valence_states_at_300_K_per_cm3": 3.4e+20, "distance_to_the_next_valence_band_of_its_spin_eV": 0.0}, "structure": {"cell": {"a": 3.911, "c": 9.298}, "sites": [["Eu", "1a", 0, 0, 0], ["Bi", "2h", 0.5, 0.5, 0.2702], ["O", "4i", 0, 0.5, 0.1534], ["Br", "1b", 0, 0, 0.5]], "relaxed_in": "r²SCAN", "starting_structure": "a measured one from the Crystallography Open Database"}, "ground_state": {"method": "r²SCAN", "program": "dft", "energy_above_hull_meV_per_atom": 0, "magnetic_order": "antiferromagnetic"}, "notes_on_the_results": {"notes": ["The gap of these bands, 0.73 eV, is well under HSE06's, 2.23, so their edges may be other states than the real ones, or have other shapes.", "The magnetic cell is twice as large as the crystal's primitive cell. That folds the bands, so the next band can be the same one, brought from another wavevector.", "The remaining notes are on the crystal's structure and ground state.", "Its Eu has a moment of about 6 μB, which marks it as trivalent, or nearly so. The real trivalent ion has no moment in its ground state, since its orbital moment, which is left out here, cancels its spin. r²SCAN also puts its one empty majority-spin 4f level at or just above the Fermi level, which closes any real gap or makes it far too narrow."]}, "run_times": {"this_property": ["r²SCAN single point with band energies, 6 runs (16 atoms, 128 k-points, spin-polarised): from 9 s (bands at 9 k-points) to 39 s (bands at 320 k-points) on 16 vCPUs (AMD EPYC), summing to 2.4 min.", "BoltzTraP2, band interpolation and Boltzmann transport (16 atoms, 10 bands, 207 irreducible k-points): 7 s on 4 vCPUs (AMD EPYC).", "Together these used 38 vCPU-minutes."]}}